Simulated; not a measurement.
{"formula": "CaGa4O7", "space_group": "Pmn2_1", "property": "Pockels effect", "method": {"name": "r²SCAN perturbation theory for χ⁽²⁾, the Raman tensors, the Born charges and the vibrations at Γ, in a clamped cell at 0 K and at low optical frequency", "program": "The DFT code, with our own scripts for combining those by Veithen, Gonze and Ghosez's formula", "known_error": "In our tests on ten bulk crystals with gaps over 1.5 eV in r²SCAN, a main entry was typically 16% from the measured one and 0.6 to 1.3 times it, but three or four times off against films of AlN and GaN, and other entries were rougher."}, "notes": ["r is in Voigt's notation, with x, y and z along a, b and c. Symmetry gives the entries that aren't listed, and all change sign in the inverted crystal.", "Each largest value is over all polarisations of the light and directions of the field. The field's sense, which isn't given, is the one that makes r positive, and its parts' signs follow that.", "A field E changes the refractive index n by −n³rE/2.", "The remaining notes are on the crystal's structure and ground state.", "The gap in r²SCAN is typically 20 to 30% too narrow, by our tests."], "caution": "The crystal's structure or ground state is in some doubt; see the notes after the results.", "structure": {"cell": {"a": 13.138, "b": 5.233, "c": 4.945}, "sites": [["Ca", "2a", 0, 0.057, 0], ["Ga", "4b", 0.1176, 0.6608, 0.462], ["Ga", "4b", 0.2483, 0.1752, 0.4467], ["O", "2a", 0, 0.802, 0.3426], ["O", "4b", 0.124, 0.7597, 0.8193], ["O", "4b", 0.129, 0.3279, 0.3617], ["O", "4b", 0.23, 0.8387, 0.3195]], "relaxed_in": "r²SCAN", "starting_structure": "a calculated one from the Alexandria database"}, "values": {"largest_r_pm_per_V": 5.05, "largest_n3r_pm_per_V": 27.2, "largest_n3r_over_the_permittivity_along_the_field_pm_per_V": 1.74, "of_the_largest_r": {"light_polarised": "along b", "field": "along c", "electrons_part_pm_per_V": 0.08, "ions_part_pm_per_V": 4.97, "clamped_permittivity_along_the_field": 15.6, "vibrations_that_give_most": [{"frequency_cm-1": 71, "part_pm_per_V": 5.89, "kinetic_energy": "86% on Ca"}]}, "r_pm_per_V": {"r23": -5.05, "r13": 2.61, "r33": -1.36, "r51": 1.17, "r42": -0.46}, "electrons_parts_pm_per_V": {"r23": -0.08, "r13": 0.56, "r33": -0.29, "r51": 0.56, "r42": -0.08}, "ions_parts_pm_per_V": {"r23": -4.97, "r13": 2.05, "r33": -1.06, "r51": 0.61, "r42": -0.37}, "refractive_indices_for_light_polarised": {"along a": 1.759, "along b": 1.751, "along c": 1.767}}, "ground_state": {"method": "r²SCAN", "program": "dft", "energy_above_hull_meV_per_atom": 109, "magnetic_order": "none"}, "notes_on_the_results": {"notes": ["The electrons' response keeps r²SCAN's own gap, which is about 3.4 eV on its k-mesh, though a mesh can miss the band edges. The cell is clamped, as above its acoustic resonances, so the part that a piezoelectric strain adds is left out.", "An assumed error of 0.06 eV/Å² in the force constants could change the largest r by about 0.54 pm/V.", "The product n³r is largest for about the same light and field as r.", "The ratio of n³r to the clamped permittivity along the field is largest for about the same light and field as r.", "The remaining notes are on the crystal's structure and ground state.", "The crystal lies 109 meV per atom above another structure of this formula, a measured one (COD 2002230) in space group C2/c."]}, "run_times": {"this_property": ["r²SCAN DFPT Raman tensors and χ⁽²⁾ with their ground state (24 atoms, 24 k-points, 50-point k-mesh for the density and further k-points of its own for the field's response): 96 s on 16 vCPUs (AMD EPYC).", "r²SCAN DFPT Γ-point phonons, permittivity and Born charges with their ground state (24 atoms, 32 k-points, further k-points of its own for the field's response): 2.2 min on 16 vCPUs (Intel Xeon).", "Together these used 61 vCPU-minutes."]}}